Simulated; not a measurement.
{"formula": "Na3Np2ZrS6", "space_group": "C2/m", "property": "relaxed structure and formation energy", "method": {"name": "r²SCAN", "program": "dft", "known_error": "On compounds of Pa to Cm in our tests, with or without rVV10, it missed over 50 measured formation enthalpies by 0.07 to 0.08 eV per atom and 147 volumes by 2.2% on average."}, "notes": ["A learned potential took the relaxation's first steps, and DFT finished it. No distortion of lower symmetry was looked for, except any that an order of spins or orbitals brings, so the crystal may be unstable against one.", "The values with spin–orbit coupling rest on a further run, with no atom moved and the spins started along c. All the others leave it out. With Pa to Cm we haven't tested the coupling's effect on the formation energy against measurement, and it can differ much between functionals and between programs.", "The hull is built from a list of measured and predicted phases of these elements, in the same method. Most of those were relaxed by a learned potential and then loosely by DFT, which in a few left the potential's cell as it was.", "In our tests the cohesive energies of 22 transition metals missed by 0.4 eV per atom on average, and a compound carries its elements' errors in proportion.", "In our tests the cohesive energies of Th to Cm missed by up to 1 eV per atom.", "The states at the Fermi level are averaged over about 0.1 eV.", "A label such as Na1 counts that element's sites, in the structure's order.", "The formation energy is relative to bcc Na, α-Np, ω-Zr (lower in r²SCAN than its usual form) and orthorhombic S₈.", "Our list of phases has no other structure of this formula, so none was compared.", "A partly filled 5f shell has several states in r²SCAN, and a calculation can end in one that is up to 0.1 eV per atom above the lowest, with another gap and another ranking of the magnetic orders. In our tests, r²SCAN's volumes for metals with moments on uranium, plutonium or americium ran from 6% too small to 15% too large.", "The moments on neptunium are the spins alone, without the orbital moment, which opposes the spin and is usually as large or larger. The real moments on neptunium, and their order, may be quite different, and in many such metals they vanish.", "Neptunium has no stable isotope, so this crystal is radioactive.", "DFT can miss strong correlation in the 5f bands of neptunium, so the real states at the Fermi level may be quite different.", "r²SCAN can give a metal moments that are too large, or that the real one lacks, and can choose the wrong order."], "caution": "Some of these results are doubtful; see the notes after them.", "structure": {"cell": {"a": 6.902, "b": 11.815, "c": 7.038, "beta": 108.63}, "sites": [["Na", "2a", 0, 0, 0], ["Na", "4g", 0, 0.3334, 0], ["Np", "4h", 0, 0.1706, 0.5], ["Zr", "2d", 0, 0.5, 0.5], ["S", "4i", 0.262, 0, 0.7258], ["S", "8j", 0.2381, 0.3423, 0.7326]], "relaxed_in": "r²SCAN", "before_relaxation": {"source": "a calculated one from the Alexandria database", "space_group": "C2/m", "cell": {"a": 6.765, "b": 11.721, "c": 7.092, "beta": 108.57}, "sites": [["Na", "2a", 0, 0, 0], ["Na", "4g", 0, 0.3332, 0], ["Np", "4h", 0, 0.1668, 0.5], ["Zr", "2d", 0, 0.5, 0.5], ["S", "4i", 0.2539, 0, 0.7258], ["S", "8j", 0.2365, 0.3393, 0.7272]]}}, "values": {"formation_energy_eV_per_atom": -1.842, "energy_above_hull_meV_per_atom": 27, "cohesive_energy_eV_per_atom": 4.79, "band_gap_eV": 0.0, "states_at_fermi_level_per_eV_per_atom": 0.27, "unenhanced_sommerfeld_coefficient_mJ_per_K2_per_mol_of_atoms": 0.65, "density_g_per_cm3": 5.05, "volume_Å3_per_atom": 22.66, "magnetic_order": "antiferromagnetic", "kind_of_order_is_decided_in_this_method": false, "net_moment_μB_per_formula_unit": 0.0, "formation_energy_with_spin_orbit_eV_per_atom": -1.811, "band_gap_with_spin_orbit_eV": 0.0, "states_at_fermi_level_with_spin_orbit_per_eV_per_atom": 0.28, "dimensions_of_bonding": 3, "is_polar": false, "nearest_neighbours_Å": {"Zr–S": 2.62, "Np–S": 2.79, "Na–S": 2.85}, "neighbours": {"Na1": "6 S (4 at 2.85 and 2 at 3.04 Å) [NaS₆ octahedron, angles 82 to 98°]", "Na2": "6 S (2 at 2.87, 2 at 2.88 and 2 at 2.99 Å) [NaS₆ octahedron, angles 82 to 95°]", "Np": "6 S (2 at 2.79, 2 at 2.80 and 2 at 2.83 Å) [NpS₆ octahedron, angles 83 to 94°]", "Zr": "6 S (2 at 2.62 and 4 at 2.67 Å) [ZrS₆ octahedron]", "S1": "1 Zr at 2.62 Å, 2 Np at 2.83 Å and 3 Na (2 at 2.88 and 1 at 3.04 Å)", "S2": "1 Zr at 2.67 Å, 2 Np at 2.79 and 2.80 Å and 3 Na (1 at 2.85, 1 at 2.87 and 1 at 2.99 Å)"}, "shortest_distances_of_other_pairs_Å": {"Np–Zr": 3.89, "Np–Np": 3.93, "Na–Na": 3.94}, "lowest_mixture_of_other_formulas": [{"formula": "NaNpS2", "space_group": "R-3m", "share_of_atoms": 0.667, "formation_energy_eV_per_atom": -1.927, "structure_is_from": "OQMD"}, {"formula": "Na2ZrS3", "space_group": "C2/m", "share_of_atoms": 0.25, "formation_energy_eV_per_atom": -1.718, "structure_is_from": "the Materials Project"}, {"formula": "ZrS", "space_group": "P-6m2", "share_of_atoms": 0.083, "formation_energy_eV_per_atom": -1.859, "structure_is_by_analogy": true}], "energy_above_that_mixture_meV_per_atom": 27}, "notes_on_the_results": {"notes": ["Through its 6 S, each Na shares edges with 6 Na, 4 Np and 2 Zr, and corners with 4 Np and 2 Zr. Through its 6 S, Np shares edges with 6 Na, 3 Np and 3 Zr, and corners with 6 Na. Through its 6 S, Zr shares edges with 6 Na and 6 Np, and corners with 6 Na.", "The magnetic order is undecided, since the lowest states are too close to rank with confidence."]}, "run_times": {"relaxation_and_ground_state": ["The learned potential PET-OMat, first guess at the structure, which DFT may not use (12 atoms): 11 s on 4 vCPUs (AMD EPYC).", "r²SCAN single point (12 atoms, 36 k-points, spin-polarised): 3.5 min on 4 vCPUs (Intel Xeon).", "r²SCAN single point, 23 runs (spin-polarised): from 15 s (12 atoms, 192 k-points, light settings) to 3.3 min (12 atoms, 336 k-points) on 16 vCPUs, summing to 32 min.", "r²SCAN single point (48 atoms, 96 k-points, spin-polarised): 2.1 h on 32 vCPUs (Intel Xeon).", "r²SCAN relaxation (12 atoms, 160 k-points, spin-polarised, 7 steps): 5.5 min on 16 vCPUs (Intel Xeon).", "r²SCAN relaxation (48 atoms, 40 k-points, spin-polarised, 6 steps): 3.1 h on 32 vCPUs (Intel Xeon).", "r²SCAN relaxation, with its SCF unconverged (48 atoms, 40 k-points, spin-polarised): 25 min on 16 vCPUs (Intel Xeon).", "r²SCAN single point, with its SCF unconverged (48 atoms, 96 k-points, spin-polarised): 20 min on 16 vCPUs (AMD EPYC).", "r²SCAN single point with band energies (24 atoms, 192 k-points, bands at 131 k-points, spin-polarised): 4.1 min on 16 vCPUs (Intel Xeon).", "r²SCAN single point with density of states (24 atoms, 45 k-points, 360-point k-mesh for the density of states, spin-polarised): 32 s on 16 vCPUs (AMD EPYC).", "r²SCAN+SOC single point with density of states (24 atoms, 45 k-points, 360-point k-mesh for the density of states): 26 min on 16 vCPUs (Intel Xeon).", "Together these used 195 vCPU-hours."]}}